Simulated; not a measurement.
{"formula": "CaPd6Pt6", "space_group": "Immm", "property": "Bader charges", "method": {"name": "r²SCAN, with Bader's analysis of the density", "program": "our DFT code", "known_error": "In our tests on over 100 crystals, our DFT code's and VASP's mean charges of an element differed by 0.01 e in the median, and by about 0.3 e at most, in perchlorates, where our DFT code's match a calculation with all the electrons."}, "notes": ["Sites are numbered by element in the order of the structure's list, and are given only where an element's atoms differ by 0.05 e or more.", "A Bader charge is not an oxidation state: in a salt it's usually smaller, and in an alloy it also counts how the atoms share the space.", "Our own script averages the atoms' charges, and gives any maximum of the density on a bond between two like atoms of a non-metal or metalloid to those atoms.", "Electrons between the atoms, as in an electride, count as an atom's unless the density has a maximum there.", "The values leave out spin–orbit coupling."], "values": {"mean_charges_e": {"Ca": 1.5, "Pd": 0.02, "Pt": -0.27}, "charges_of_unlike_sites_e": {"Pd1": 0.04, "Pd2": 0.04, "Pd3": -0.03}, "mean_basin_volumes_Å3": {"Ca": 13.1, "Pd": 16.5, "Pt": 17.4}}, "structure": {"cell": {"a": 5.289, "b": 8.979, "c": 9.099}, "sites": [["Ca", "2a", 0, 0, 0], ["Pd", "4g", 0, 0.3478, 0], ["Pd", "4i", 0, 0, 0.348], ["Pd", "4j", 0.5, 0, 0.1984], ["Pt", "4h", 0, 0.2689, 0.5], ["Pt", "8k", 0.25, 0.25, 0.25]], "relaxed_in": "r²SCAN", "starting_structure": "a calculated one from the Alexandria database"}, "ground_state": {"method": "r²SCAN", "program": "our DFT code", "energy_above_hull_meV_per_atom": 44, "magnetic_order": "none"}, "run_times": {"this_property": ["Our DFT code, r²SCAN single point with Bader charges (13 atoms, 500 k-points): 32 s on 16 vCPUs (Intel Xeon)."]}}